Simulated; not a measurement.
{"formula": "VMn2B4", "space_group": "Immm", "property": "plasma frequency and Fermi velocity", "method": {"name": "r²SCAN", "program": "The DFT code and BoltzTraP2 26.3.1", "known_error": "In our tests on 28 metals, its plasma frequencies missed the measured ones by 13% in the median and were mostly too high, most of all in the magnets Fe and FeSn, at 1.7 and 2.6 times the measured."}, "notes": ["BoltzTraP2 interpolated the bands from 605 irreducible k-points. The sums over the Fermi surface are at 300 K, without spin–orbit coupling. The plasma frequency is Drude's, unscreened. All electrons are taken to have one mean free path λ, which isn't calculated. Correlations that make electrons heavier are left out.", "These are the figures of the magnetic order that is given, and can change much with that order.", "The remaining notes are on the crystal's structure and ground state.", "r²SCAN can give a metal moments that are too large, or that the real one lacks, and can choose the wrong order."], "values": {"plasma_frequency_eV": 3.95, "rms_fermi_velocity_1e5_m_per_s": 4.4, "resistivity_times_mean_free_path_1e-16_ohm_m2": 14.5, "lowest_plasma_frequency_eV": 3.48, "highest_plasma_frequency_eV": 4.18, "resistivity_times_mean_free_path_along_best_axis_1e-16_ohm_m2": 12.3, "resistivity_times_mean_free_path_along_worst_axis_1e-16_ohm_m2": 18.9, "spin_polarisation_of_current_percent": -6}, "structure": {"cell": {"a": 2.956, "b": 3.023, "c": 12.762}, "sites": [["V", "2a", 0, 0, 0], ["Mn", "4j", 0.5, 0, 0.1862], ["B", "4i", 0, 0, 0.4323], ["B", "4j", 0.5, 0, 0.3582]], "relaxed_in": "r²SCAN", "starting_structure": "a calculated one, made by putting other elements into a structure from the Materials Project or the Crystallography Open Database and relaxing it with the learned potential PET-OMat"}, "ground_state": {"method": "r²SCAN", "program": "dft", "energy_above_hull_meV_per_atom": 0, "magnetic_order": "ferromagnetic"}, "notes_on_the_results": {"notes": ["The plasma frequency is 4.18 eV along a, 4.16 along b and 3.48 along c, with a root mean square of 3.95.", "The resistivity times λ is 12.3 × 10⁻¹⁶ Ω m² along a, 13.9 along b and 18.9 along c, with a harmonic mean of 14.5.", "The mean plasma frequency is 2.71 eV for the majority spin and 2.88 eV for the minority spin, which add in squares. In these sums the two spins have 0.10 and 0.15 states per eV and atom, with root-mean-square velocities of 4.77 and 4.13 × 10⁵ m/s. With one relaxation time, the current's spin polarisation is 6%, in favour of the minority spin."]}, "run_times": {"this_property": ["r²SCAN single point with band energies, 3 runs (7 atoms, 1,600 k-points, spin-polarised): from 11 s (bands at 229 k-points) to 15 s (bands at 605 k-points) on 16 vCPUs (AMD EPYC), summing to 38 s.", "BoltzTraP2, band interpolation and Boltzmann transport, 2 runs (7 atoms): 8 s (8 bands, 229 irreducible k-points) and 8 s (9 bands, 605 irreducible k-points) on 4 vCPUs (AMD EPYC).", "Together these used 11 vCPU-minutes."]}}